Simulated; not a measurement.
{"material": "amorphous SiO₂/largely crystalline HfO₂ with an oxide layer of 75% Tb and 25% Ti", "family": "dipole layers between amorphous silica and largely crystalline hafnia", "design": {"dopant": "Ti", "codopant": "Tb", "share": 75}, "added_cations_1e14_per_cm2": {"Tb": 5.44, "Ti": 1.81}, "method": "Learned potentials made this structure. NEP89 quenched the two films, and PET-MAD relaxed them, and then, with every mass set to 25 u, melted the middle of the stack at 5000 K, held it at 3200 K for 4.5 ps, cooled it to 1400 K in 9 ps and then to 100 K, and relaxed it. r²SCAN in our DFT code at 500 eV (PAW, Γ point, dipole correction) then relaxed it for up to 12 steps, towards 0.12 eV/Å. Atoms tagged 0 stayed where the potentials put them, and those tagged 2 moved as one body. The undoped stacks' and crystalline oxides' values were calculated beforehand in our DFT code, with the same PAW files. A threshold shift is the vacuum step of a blank, which is the same stack with a layer of HfO₂, less this stack's. The learned potential is poor for open 4f shells, so it melted Y in place of Tb, and only the DFT relaxation tells the two apart. There Tb is trivalent, with its 4f electrons held in the core, so their levels are left out of the gap.", "check_against_measurements": "This method missed its check: for six elements, differences between mean shifts were 0.32 V off, where 0.25 was allowed and predicting no change gives 0.44. That supports a large change's direction, and not its size. The other quantities are unchecked. No measured shift was compared for Tb. Measured with Ti alone, in other stacks: about +0.25 V for 1 nm of its oxide (Maeng et al., Applied Physics Letters 96, 082905, 2010).", "limits": "There is no silicon channel, gate metal or fixed charge, and the layer was put at the interface by hand. The potentials have no explicit long-range electrostatics. PET-MAD's energies favour large dipoles more than r²SCAN's do, so it probably exaggerates differences between layers. The slab's free faces can set its gap. The melt's height is fixed by an assumed volume for each oxide, which the added thickness mostly repeats.", "note": "This is one small glass. Its step scatters from glass to glass by 0.6 to 1.2 V, depending on the layer, so only the mean of many is a prediction. A state's shares are as our DFT code divides it among the atoms, and another division would give other shares.", "caution": "Some of these results are doubtful; see the notes after them.", "zero_of_the_shifts": "The blank only adds HfO₂ to HfO₂, which should shift nothing, yet its vacuum step lies 0.26 ± 0.05 V from that of the stack with no layer, for an unknown cause. So the zero of these shifts is unsure by about that much, and those from the blank were mostly more negative than the measured ones. This layer's mean shift is negative from the blank and positive from the stack with no layer, so the calculation doesn't show which way it moves a threshold.", "threshold_shift_of_all_cells_V": {"mean": -0.257, "standard_error": 0.068, "cells": 128, "mean_from_the_stack_with_no_layer": 0.008}, "r2SCAN": {"vacuum_step_hafnia_less_silica_eV": -1.428, "slab_gap_eV": 3.499, "highest_filled_state_shares": {"Si": 0.01, "O": 0.95, "Hf": 0.03, "Tb": 0.01, "Ti": 0.01}, "lowest_empty_state_shares": {"Si": 0.01, "O": 0.22, "Hf": 0.04, "Tb": 0.02, "Ti": 0.72}, "threshold_shift_V": -0.664, "largest_force_left_eV_per_angstrom": 0.42, "dopants": {"Tb": {"effective_coordination_number": 5.66, "oxygen_bond_angstrom": 2.284, "share_of_its_oxygens_on_Si": 0.3, "share_of_its_oxygens_on_Hf": 0.82}, "Ti": {"effective_coordination_number": 4.39, "oxygen_bond_angstrom": 1.881, "share_of_its_oxygens_on_Si": 0.33, "share_of_its_oxygens_on_Hf": 0.67}}, "Si_O_Si_bridges": 42, "oxygens_on_one_Si": 12, "O_O_bonds": 0}, "structure_from_the_learned_potentials": {"cell_angstrom": [10.5, 10.5, 29.0], "elements": "Si O Si Si Si O O O O Si O O Si O O O O O Si O O Si O O Si Si O Si O Si O O O O Si O O Si O Si O O O Si Si O Si Si Si O Si O O O Si O O O O O O O O Si O O O O O Si O O O Hf Hf Hf Hf Hf Hf O Hf O Hf O O O O O Hf Hf O O O O Hf O O O Hf O O O O O Hf O O O O Hf Hf Hf Hf O O O O O O O O Hf O Hf O O O Hf O O O O Hf O O O O Hf O Hf O O Hf O Tb Tb Tb O O O O Ti O Tb O O O Ti O O O Tb O O Tb", "tags": "111101100011101111100011001001100010010001111001001111000110010000110111121221211111212122211222211112121211212212112211112112211122112222221222111111111111111111111", "positions_angstrom": [[8.3, 8.948, 11.908], [8.595, 0.003, 11.84], [5.844, 7.518, 11.451], [2.666, 7.888, 9.223], [8.864, 7.868, 6.269], [10.04, 2.144, 11.8], [1.037, 4.271, 11.894], [5.533, 2.681, 6.607], [7.373, 4.471, 5.967], [2.384, 2.802, 8.822], [0.542, 0.018, 13.747], [9.349, 4.047, 10.249], [2.44, 3.791, 15.836], [10.433, 10.126, 8.498], [3.322, 9.376, 9.253], [8.734, 1.325, 9.649], [8.673, 8.263, 10.457], [3.168, 1.589, 9.538], [7.784, 7.473, 9.321], [9.747, 3.645, 5.318], [7.304, 3.575, 8.411], [9.928, 2.061, 5.698], [1.763, 5.214, 16.295], [8.919, 8.328, 13.271], [4.35, 5.27, 8.727], [6.373, 3.944, 7.117], [2.007, 7.512, 10.661], [0.784, 9.171, 7.486], [3.167, 4.187, 8.608], [1.721, 4.94, 13.183], [0.546, 5.731, 13.965], [6.188, 0.344, 5.588], [8.029, 0.079, 7.433], [1.421, 7.861, 8.171], [0.154, 3.362, 10.919], [2.064, 2.247, 7.359], [4.922, 0.519, 7.941], [4.447, 1.081, 12.126], [10.311, 8.581, 6.348], [8.949, 4.845, 6.1], [3.718, 6.763, 8.806], [2.852, 5.995, 12.709], [6.263, 6.259, 12.401], [8.537, 4.522, 8.953], [4.119, 0.295, 9.346], [1.906, 10.106, 6.802], [2.13, 1.106, 6.226], [8.598, 1.5, 11.267], [5.07, 1.144, 6.44], [5.334, 5.141, 7.458], [2.088, 10.104, 13.494], [4.313, 7.921, 11.726], [4.972, 0.344, 10.729], [7.928, 5.892, 9.511], [7.746, 10.481, 5.828], [3.649, 1.097, 5.642], [9.071, 6.394, 5.594], [5.147, 4.969, 10.082], [4.393, 2.672, 12.052], [9.815, 1.931, 7.327], [0.899, 1.515, 5.227], [5.467, 0.656, 13.341], [9.45, 4.824, 7.656], [9.256, 0.728, 8.266], [8.181, 7.773, 7.754], [7.981, 8.925, 5.388], [2.359, 3.816, 14.191], [7.401, 2.426, 11.751], [8.751, 1.072, 5.11], [2.801, 7.484, 12.065], [6.252, 7.712, 9.87], [1.039, 2.963, 9.658], [1.45, 4.024, 19.195], [7.052, 9.128, 23.46], [7.23, 5.116, 19.709], [8.802, 6.544, 22.361], [5.3, 1.292, 22.359], [3.394, 5.095, 19.724], [5.3, 6.542, 22.362], [8.957, 5.62, 15.69], [6.856, 10.198, 19.777], [0.128, 1.513, 18.517], [4.191, 10.08, 16.223], [1.714, 6.347, 20.226], [1.799, 10.423, 23.83], [8.793, 0.74, 20.211], [0.055, 5.136, 21.882], [1.879, 9.133, 19.832], [0.051, 9.131, 23.461], [1.8, 6.542, 22.366], [0.047, 10.385, 21.877], [0.443, 7.859, 15.973], [1.946, 1.152, 20.185], [3.549, 10.38, 21.875], [0.051, 3.879, 23.463], [7.052, 2.406, 22.071], [1.798, 2.729, 23.886], [6.118, 5.952, 15.735], [7.385, 4.549, 16.262], [8.261, 8.324, 15.928], [3.806, 3.241, 19.266], [8.802, 7.98, 23.888], [3.559, 8.888, 17.745], [5.3, 10.421, 23.832], [8.804, 7.694, 17.733], [0.052, 7.661, 22.071], [8.91, 2.971, 16.636], [7.121, 1.019, 18.281], [8.799, 10.422, 23.836], [3.614, 10.122, 19.691], [8.802, 1.293, 22.361], [3.551, 9.129, 23.459], [0.221, 10.404, 19.782], [1.8, 7.982, 23.89], [7.33, 8.686, 18.567], [8.766, 6.38, 20.254], [7.053, 10.379, 21.875], [3.55, 7.655, 22.074], [5.191, 8.936, 19.796], [10.13, 8.882, 18.663], [3.487, 0.835, 17.952], [9.79, 9.284, 14.955], [0.05, 2.413, 22.068], [2.054, 2.32, 18.376], [8.946, 3.806, 19.706], [7.052, 7.655, 22.072], [8.798, 5.171, 23.833], [10.477, 5.231, 19.755], [7.412, 6.153, 17.995], [10.374, 6.23, 18.002], [5.301, 2.729, 23.885], [3.547, 5.128, 21.879], [8.707, 2.216, 18.448], [5.264, 1.01, 20.175], [7.048, 5.129, 21.877], [3.55, 2.406, 22.072], [5.299, 5.17, 23.835], [3.549, 3.877, 23.463], [8.802, 2.73, 23.888], [1.798, 1.294, 22.357], [3.765, 3.395, 16.621], [5.301, 7.98, 23.886], [7.051, 3.877, 23.461], [1.8, 5.172, 23.842], [5.246, 2.258, 17.949], [5.944, 4.053, 11.785], [6.79, 7.532, 14.443], [2.942, 0.466, 12.435], [5.377, 8.579, 15.794], [8.233, 0.638, 14.559], [6.827, 3.262, 14.76], [6.628, 1.437, 14.536], [2.112, 8.519, 13.088], [10.131, 1.822, 15.156], [3.514, 6.278, 18.181], [1.392, 2.622, 16.371], [5.362, 5.87, 20.079], [0.23, 6.046, 15.722], [6.851, 3.721, 18.184], [6.695, 8.708, 12.225], [10.122, 0.126, 16.296], [5.364, 7.412, 17.816], [2.78, 10.228, 14.952], [5.582, 1.034, 16.05], [1.731, 7.672, 18.203]]}, "structure_after_r2SCAN": {"cell_angstrom": [10.5, 10.5, 29.0], "elements": "Si O Si Si Si O O O O Si O O Si O O O O O Si O O Si O O Si Si O Si O Si O O O O Si O O Si O Si O O O Si Si O Si Si Si O Si O O O Si O O O O O O O O Si O O O O O Si O O O Hf Hf Hf Hf Hf Hf O Hf O Hf O O O O O Hf Hf O O O O Hf O O O Hf O O O O O Hf O O O O Hf Hf Hf Hf O O O O O O O O Hf O Hf O O O Hf O O O O Hf O O O O Hf O Hf O O Hf O Tb Tb Tb O O O O Ti O Tb O O O Ti O O O Tb O O Tb", "tags": "111101100011101111100011001001100010010001111001001111000110010000110111121221211111212122211222211112121211212212112211112112211122112222221222111111111111111111111", "positions_angstrom": [[8.505, 8.911, 11.808], [8.947, -0.08, 11.636], [5.936, 7.616, 11.414], [2.678, 7.904, 9.204], [8.864, 7.868, 6.269], [10.079, 2.24, 11.822], [1.243, 4.287, 11.579], [5.533, 2.681, 6.607], [7.373, 4.471, 5.967], [2.384, 2.802, 8.822], [0.672, 0.169, 13.651], [9.308, 4.06, 10.259], [2.593, 3.88, 15.523], [10.433, 10.126, 8.498], [3.318, 9.396, 9.233], [8.75, 1.411, 9.632], [8.792, 8.147, 10.394], [3.184, 1.613, 9.564], [7.799, 7.454, 9.294], [9.747, 3.645, 5.318], [7.304, 3.575, 8.411], [9.928, 2.061, 5.698], [2.091, 5.414, 15.78], [9.147, 8.387, 13.192], [4.35, 5.27, 8.727], [6.373, 3.944, 7.117], [2.059, 7.552, 10.66], [0.784, 9.171, 7.486], [3.167, 4.187, 8.608], [1.795, 4.901, 12.959], [0.445, 5.41, 13.695], [6.188, 0.344, 5.588], [8.029, 0.079, 7.433], [1.421, 7.861, 8.171], [0.176, 3.389, 10.81], [2.064, 2.247, 7.359], [4.922, 0.519, 7.941], [4.53, 1.031, 12.082], [10.311, 8.581, 6.348], [8.949, 4.845, 6.1], [3.718, 6.763, 8.806], [2.882, 6.058, 12.68], [6.396, 6.32, 12.279], [8.522, 4.53, 8.933], [4.122, 0.307, 9.333], [1.906, 10.106, 6.802], [2.13, 1.106, 6.226], [8.698, 1.442, 11.26], [5.07, 1.144, 6.44], [5.334, 5.141, 7.458], [2.193, 10.166, 13.41], [4.405, 7.985, 11.729], [5.038, 0.327, 10.67], [7.867, 5.871, 9.49], [7.746, 10.481, 5.828], [3.649, 1.097, 5.642], [9.071, 6.394, 5.594], [5.146, 4.939, 10.079], [4.65, 2.625, 12.109], [9.815, 1.931, 7.327], [0.899, 1.515, 5.227], [5.433, 0.451, 13.322], [9.45, 4.824, 7.656], [9.256, 0.728, 8.266], [8.181, 7.773, 7.754], [7.981, 8.925, 5.388], [2.457, 3.713, 13.871], [7.428, 2.166, 11.912], [8.751, 1.072, 5.11], [2.884, 7.546, 12.041], [6.293, 7.794, 9.824], [0.953, 2.883, 9.533], [1.96, 3.99, 18.736], [7.546, 8.998, 23.02], [7.691, 5.022, 19.264], [9.296, 6.414, 21.921], [5.793, 1.163, 21.918], [3.868, 5.037, 19.307], [5.793, 6.412, 21.922], [9.006, 6.051, 15.348], [7.396, 10.19, 19.363], [0.704, 1.416, 18.131], [4.606, 10.172, 15.742], [2.166, 6.262, 19.781], [2.292, 10.293, 23.39], [9.306, 0.653, 19.77], [0.548, 5.006, 21.442], [2.369, 9.025, 19.435], [0.545, 9.001, 23.021], [2.293, 6.413, 21.926], [0.541, 10.255, 21.437], [0.501, 7.967, 15.556], [2.462, 1.064, 19.766], [4.042, 10.25, 21.434], [0.545, 3.749, 23.023], [7.545, 2.276, 21.631], [2.292, 2.599, 23.446], [6.234, 5.978, 15.529], [7.616, 4.648, 15.917], [8.393, 8.628, 15.857], [4.28, 3.181, 18.918], [9.296, 7.85, 23.448], [3.958, 8.893, 17.267], [5.793, 10.291, 23.391], [9.242, 7.647, 17.398], [0.545, 7.531, 21.631], [9.216, 3.248, 16.044], [7.643, 0.958, 17.808], [9.292, 10.292, 23.395], [4.06, 10.062, 19.234], [9.295, 1.163, 21.92], [4.045, 8.999, 23.019], [0.726, 10.318, 19.361], [2.294, 7.853, 23.449], [7.98, 8.552, 18.532], [9.265, 6.242, 19.818], [7.546, 10.249, 21.435], [4.043, 7.525, 21.633], [5.675, 8.937, 19.252], [10.686, 8.858, 18.13], [3.946, 0.795, 17.514], [9.744, 9.652, 14.837], [0.544, 2.283, 21.628], [2.554, 2.306, 17.9], [9.439, 3.691, 18.996], [7.545, 7.526, 21.632], [9.291, 5.041, 23.392], [10.921, 5.085, 19.293], [7.804, 6.147, 17.628], [10.771, 6.131, 17.51], [5.794, 2.599, 23.445], [4.04, 4.998, 21.439], [9.327, 2.01, 17.649], [5.748, 0.965, 19.74], [7.542, 5.0, 21.437], [4.043, 2.276, 21.631], [5.792, 5.04, 23.395], [4.043, 3.748, 23.022], [9.296, 2.6, 23.448], [2.291, 1.165, 21.917], [3.847, 3.33, 16.354], [5.794, 7.85, 23.446], [7.544, 3.747, 23.02], [2.294, 5.042, 23.402], [5.733, 2.159, 17.668], [6.121, 4.092, 11.766], [7.18, 7.46, 14.264], [2.974, 0.519, 12.288], [5.744, 8.647, 15.385], [8.426, 0.776, 14.123], [7.001, 3.455, 14.28], [6.827, 1.606, 14.021], [2.186, 8.58, 13.048], [10.408, 2.182, 14.538], [3.984, 6.226, 17.766], [1.474, 2.797, 16.054], [5.833, 5.827, 19.694], [0.378, 6.17, 15.404], [7.13, 3.776, 17.722], [6.892, 8.762, 12.142], [10.016, 0.661, 16.081], [5.764, 7.429, 17.434], [2.915, 10.332, 14.83], [5.982, 1.197, 15.652], [2.207, 7.594, 17.763]]}, "notes_on_the_results": {"known_limit": "Where our DFT code holds a lanthanide's 4f shell in the core, it uses pslibrary's PAW files with an added f projector. That projector was set by agreement with VASP, so a repeat in VASP isn't wholly independent. "}, "run_times": ["melt and quench of 2 cells with the learned potential PET-MAD, 64 runs (165 atoms): 2,053 to 5,616 s each on 4 vCPUs (AMD EPYC, Intel Xeon).", "r²SCAN relaxation in our DFT code, 128 runs (165 atoms): 130 to 933 s each on 16 vCPUs (AMD EPYC, Intel Xeon).", "HSE06 single point in our DFT code, 4 runs (165 atoms): 661 to 766 s each on 16 vCPUs (AMD EPYC)."]}